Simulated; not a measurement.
{"formula": "Bi2MgSnO6", "space_group": "R3", "property": "lattice thermal conductivity", "of": {"temperature_K": 300}, "method": {"name": "the phonons' Boltzmann equation with three-phonon, four-phonon and isotope scattering, and wave-like tunnelling between branches, on forces from r²SCAN", "program": "The DFT code, phono3py 4.13 and FourPhonon 1.3, with our own scripts for the force constants", "known_error": "In our test of r²SCAN near 300 K on 7 crystals with such strongly damped phonons, it was typically a factor of 1.4 from the measured value, and mostly too low."}, "notes": ["The crystal is taken as perfectly ordered, and any mixing of its elements on one kind of site, as in a solid solution, would usually lower the conductivity, and greatly if their masses differ widely.", "The conductivity is a mean over directions, for the perfect lattice as it is at 0 K, whether or not that survives to this temperature.", "The force constants were fitted to the forces in 142 randomly displaced supercells, with Born charges found by perturbation theory with r²SCAN.", "The strongest bonds set the cubic forces' share, which says little of a loosely held atom.", "The carriers' medians are weighted by the heat that each mode carries, and that of the free path needn't be the product of the other two. These medians follow whichever modes still carry the heat, so more scattering can raise them.", "Branches are counted from the lowest at each wavevector.", "The phonons' mesh has 729 wavevectors, and a listed mode's share of the heat is that of all its equivalent wavevectors together. The modes nearest Γ also stand for the longer waves that the mesh misses, so their shares, and those of the lowest frequencies, depend on the mesh.", "Tunnelling between branches is in the conductivity, and is left out of the shares of the heat and of the medians.", "An element's sites are numbered in the order in which the structure lists them.", "Wavevectors q are in the reciprocal axes of the conventional cell.", "The vibrations are calculated without spin–orbit coupling, which can shift them with such heavy atoms.", "The remaining notes are on the crystal's structure and ground state.", "With spin–orbit coupling a gap in r²SCAN is usually too narrow, so it needn't be nearer the real one than the gap without."], "caution": "Some of these results are doubtful; see the notes after them.", "values": {"conductivity_W_per_m_K": 3.7, "conductivity_by_axis_W_per_m_K": {"a": 3.6, "b": 3.6, "c": 3.8}, "isotopically_pure_conductivity_W_per_m_K": 3.7, "conductivity_in_100_nm_grains_W_per_m_K": 2.4, "conductivity_by_axis_within_one_100_nm_grain_W_per_m_K": {"a": 2.4, "b": 2.4, "c": 2.3}, "frequency_below_which_heat_is_carried_in_100_nm_grains_cm-1": {"50%": 50, "90%": 162}, "percent_of_heat_by_the_lowest_three_branches_in_100_nm_grains": 80, "lattice_thermal_diffusivity_mm2_per_s": 1.5, "isochoric_heat_capacity_MJ_per_m3_K": 2.52, "heat_carriers": {"median_free_path_nm": 57, "median_speed_km_per_s": 2.5, "median_lifetime_ps": 21, "percent_of_heat_capacity_that_carries_half_the_heat": 0.38}, "frequency_below_which_heat_is_carried_cm-1": {"50%": 41, "90%": 89}, "percent_of_heat_by_frequency_cm-1": {"0 to 20": 10, "20 to 40": 38, "40 to 60": 29, "60 to 80": 11, "80 to 100": 3, "100 to 120": 1, "120 to 140": 0, "140 to 160": 1, "160 to 180": 1, "180 to 200": 1, "over 200": 5}, "percent_of_heat_by_branch": {"1": 22, "2": 33, "3": 33, "4": 1, "5": 2, "6": 2, "7 to 30": 7}, "modes_that_carry_the_most_heat": [{"branch": 3, "at": "q = (1/9, 0, 0)", "equivalent_wavevectors": 6, "frequency_cm-1": 36, "speed_km_per_s": 4.7, "lifetime_ps": 27, "percent_of_heat": 7.9}, {"branch": 3, "at": "q = (0, 0, 1/3)", "equivalent_wavevectors": 2, "frequency_cm-1": 35, "speed_km_per_s": 4.2, "lifetime_ps": 68, "percent_of_heat": 6.6}, {"branch": 2, "at": "q = (0, 1/9, 1/3)", "equivalent_wavevectors": 6, "frequency_cm-1": 30, "speed_km_per_s": 2.6, "lifetime_ps": 64, "percent_of_heat": 5.3}, {"branch": 2, "at": "q = (1/9, 0, 1/3)", "equivalent_wavevectors": 6, "frequency_cm-1": 30, "speed_km_per_s": 2.6, "lifetime_ps": 64, "percent_of_heat": 5.2}, {"branch": 2, "at": "q = (1/9, 0, 0)", "equivalent_wavevectors": 6, "frequency_cm-1": 20, "speed_km_per_s": 2.5, "lifetime_ps": 56, "percent_of_heat": 4.8}, {"branch": 3, "at": "q = (1/9, 0, 1/3)", "equivalent_wavevectors": 6, "frequency_cm-1": 50, "speed_km_per_s": 4.2, "lifetime_ps": 22, "percent_of_heat": 4.7}, {"branch": 1, "at": "q = (1/9, 0, 0)", "equivalent_wavevectors": 6, "frequency_cm-1": 19, "speed_km_per_s": 2.5, "lifetime_ps": 48, "percent_of_heat": 4.0}, {"branch": 3, "at": "q = (0, 1/9, 1/3)", "equivalent_wavevectors": 6, "frequency_cm-1": 49, "speed_km_per_s": 4.1, "lifetime_ps": 17, "percent_of_heat": 3.6}], "heat_capacity_weighted_anharmonic_linewidth_percent_of_frequency": 4.1, "cubic_forces_at_classical_thermal_displacements_percent_of_harmonic": 15, "four_phonon_percent_of_heat_carrying_phonons_scattering": 11, "tunnelling_percent_of_conductivity": 12}, "structure": {"cell": {"a": 5.7, "c": 14.234}, "sites": [["Bi", "3a", 0, 0, 0], ["Bi", "3a", 0, 0, 0.5003], ["Mg", "3a", 0, 0, 0.2188], ["Sn", "3a", 0, 0, 0.7154], ["O", "9b", 0.1027, 0.3617, 0.2823], ["O", "9b", 0.1046, 0.7502, 0.7821]], "relaxed_in": "r²SCAN", "starting_structure": "a calculated one, made by putting other elements into a structure from the Materials Project or the Crystallography Open Database and relaxing it with the learned potential PET-OMat"}, "ground_state": {"method": "r²SCAN", "program": "dft", "energy_above_hull_meV_per_atom": 31, "magnetic_order": "none"}, "notes_on_the_results": {"notes": ["The conductivity would be 11% higher without four-phonon scattering, and unchanged in the relaxation-time approximation.", "Our own correction for the longest sound waves, which phono3py's mesh samples poorly, gives 17% of the conductivity.", "The grains' walls are taken to scatter every phonon. The conductivity in grains includes 0.43 W/(m K) of tunnelling, which was calculated again with the walls' scattering added to the modes' widths. The values by axis within one grain include tunnelling.", "Tunnelling isn't calculated again for the mean values without four-phonon scattering and with one isotope of each element, but is held at 0.43 W/(m K).", "By the fitted force constants, the lowest optical mode at Γ is 79 cm⁻¹, moving the atoms mostly perpendicular to c, with 85% of its kinetic energy on Bi (51% on Bi2 and 34% on Bi1); and the lowest mode of the waves that double the cell, at q = (1/2, 0, 1/2), is 53 cm⁻¹, moving the atoms mostly perpendicular to c, with 70% of its kinetic energy on Bi (46% on Bi2 and 25% on Bi1), 14% on Sn and 14% on O. A mode can be low because its atoms are heavy, so these shares needn't show which atom is held most loosely.", "At 300 K its phonons are strongly damped. Heat then also shifts their frequencies, which is left out, and can change the value by a third or more.", "A separate calculation of its harmonic spectrum, by frozen waves, found no imaginary mode at its own wavevectors.", "The remaining notes are on the crystal's structure and ground state.", "Without spin–orbit coupling, a wide gap in r²SCAN of an oxide of Bi is typically within about 10% of the measured edge of absorption."]}, "run_times": {"this_property": ["Drawing of randomly displaced supercells: 1 s on 4 vCPUs (AMD EPYC).", "r²SCAN single point, 108 runs: from 11 s (30 atoms, 9 k-points) to 29 s (50 atoms, 2×2×2 k-mesh) on 4 vCPUs (AMD EPYC), summing to 36 min.", "r²SCAN single point, 38 runs (50 atoms): from 7 s to 12 s (both of those: 9 k-points) on 16 vCPUs (AMD EPYC), summing to 6.0 min.", "r²SCAN DFPT permittivity and Born charges with their ground state (10 atoms, 4×4×4 k-mesh, further k-points of its own for the field's response): 10 s on 16 vCPUs (AMD EPYC).", "phono3py and FourPhonon, phonon Boltzmann transport with three-phonon scattering and randomly sampled four-phonon processes, after a fit of force constants to given forces (10 atoms, 729 three-phonon q-points): 2.7 min on 16 vCPUs (AMD EPYC).", "Together these used 4.8 vCPU-hours."]}}